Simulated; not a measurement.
{"formula": "HfZrCO", "space_group": "R3m", "property": "Bader charges", "method": {"name": "r²SCAN, with Bader's analysis of the density", "program": "our DFT code", "known_error": "In our tests on over 100 crystals, our DFT code's and VASP's mean charges of an element differed by 0.01 e in the median, and by about 0.3 e at most, in perchlorates, where our DFT code's match a calculation with all the electrons."}, "notes": ["A Bader charge is not an oxidation state: in a salt it's usually smaller, and in an alloy it also counts how the atoms share the space.", "Our own script averages the atoms' charges, and gives any maximum of the density on a bond between two like atoms of a non-metal or metalloid to those atoms.", "Electrons between the atoms, as in an electride, count as an atom's unless the density has a maximum there.", "The values leave out spin–orbit coupling."], "values": {"mean_charges_e": {"Hf": 1.99, "Zr": 1.82, "C": -2.28, "O": -1.53}, "mean_basin_volumes_Å3": {"Hf": 11.6, "Zr": 12.3, "C": 13.5, "O": 12.3}}, "structure": {"cell": {"a": 3.26, "c": 16.213}, "sites": [["Hf", "3a", 0, 0, 0], ["Zr", "3a", 0, 0, 0.4855], ["C", "3a", 0, 0, 0.7398], ["O", "3a", 0, 0, 0.2456]], "relaxed_in": "r²SCAN", "starting_structure": "a calculated one, made by putting other elements into a structure from the Materials Project or the Crystallography Open Database and relaxing it with the learned potential PET-OMat"}, "ground_state": {"method": "r²SCAN", "program": "our DFT code", "energy_above_hull_meV_per_atom": 80, "magnetic_order": "none"}, "run_times": {"this_property": ["Our DFT code, r²SCAN single point with Bader charges (4 atoms, 4,000 k-points): 16 s on 4 vCPUs (AMD EPYC)."]}}